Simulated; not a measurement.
{"formula": "Sr2Ni4BiSb3", "space_group": "P-4m2", "property": "Bader charges", "method": {"name": "r²SCAN, with Bader's analysis of the density", "program": "our DFT code", "known_error": "In our tests on over 100 crystals, our DFT code's and VASP's mean charges of an element differed by 0.01 e in the median, and by about 0.3 e at most, in perchlorates, where our DFT code's match a calculation with all the electrons."}, "notes": ["Sites are numbered by element in the order of the structure's list, and are given only where an element's atoms differ by 0.05 e or more.", "A Bader charge is not an oxidation state: in a salt it's usually smaller, and in an alloy it also counts how the atoms share the space.", "Our own script averages the atoms' charges, and gives any maximum of the density on a bond between two like atoms of a non-metal or metalloid to those atoms.", "Electrons between the atoms, as in an electride, count as an atom's unless the density has a maximum there.", "The values leave out spin–orbit coupling."], "values": {"mean_charges_e": {"Sr": 1.39, "Ni": -0.34, "Bi": -0.09, "Sb": -0.45}, "charges_of_unlike_sites_e": {"Ni1": -0.27, "Ni2": -0.27, "Ni3": -0.4, "Sb1": -0.33, "Sb2": -0.51}, "mean_basin_volumes_Å3": {"Sr": 18.7, "Ni": 16.5, "Bi": 26.3, "Sb": 27.3}}, "structure": {"cell": {"a": 4.54, "c": 10.265}, "sites": [["Sr", "2g", 0, 0.5, 0.2368], ["Ni", "1a", 0, 0, 0], ["Ni", "1b", 0.5, 0.5, 0], ["Ni", "2g", 0, 0.5, 0.6293], ["Bi", "1c", 0.5, 0.5, 0.5], ["Sb", "1d", 0, 0, 0.5], ["Sb", "2g", 0, 0.5, 0.878]], "relaxed_in": "r²SCAN", "starting_structure": "a calculated one from the Alexandria database"}, "ground_state": {"method": "r²SCAN", "program": "our DFT code", "energy_above_hull_meV_per_atom": 34, "magnetic_order": "none"}, "run_times": {"this_property": ["Our DFT code, r²SCAN single point with Bader charges (10 atoms, 432 k-points): 72 s on 4 vCPUs (Intel Xeon)."]}}